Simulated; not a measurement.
{"formula": "Sr2Pd4Zn3Al", "space_group": "P-4m2", "property": "Bader charges", "method": {"name": "r²SCAN, with Bader's analysis of the density", "program": "our DFT code", "known_error": "In our tests on over 100 crystals, our DFT code's and VASP's mean charges of an element differed by 0.01 e in the median, and by about 0.3 e at most, in perchlorates, where our DFT code's match a calculation with all the electrons."}, "notes": ["Sites are numbered by element in the order of the structure's list, and are given only where an element's atoms differ by 0.05 e or more.", "A Bader charge is not an oxidation state: in a salt it's usually smaller, and in an alloy it also counts how the atoms share the space.", "Our own script averages the atoms' charges, and gives any maximum of the density on a bond between two like atoms of a non-metal or metalloid to those atoms.", "Electrons between the atoms, as in an electride, count as an atom's unless the density has a maximum there."], "values": {"mean_charges_e": {"Sr": 1.4, "Pd": -1.13, "Zn": 0.11, "Al": 1.39}, "charges_of_unlike_sites_e": {"Pd1": -0.67, "Pd2": -0.67, "Pd3": -1.6, "Zn1": 0.18, "Zn2": 0.07}, "mean_basin_volumes_Å3": {"Sr": 18.5, "Pd": 25.0, "Zn": 16.1, "Al": 11.1}}, "structure": {"cell": {"a": 4.324, "c": 10.516}, "sites": [["Sr", "2g", 0, 0.5, 0.2414], ["Pd", "1a", 0, 0, 0], ["Pd", "1b", 0.5, 0.5, 0], ["Pd", "2g", 0, 0.5, 0.627], ["Zn", "1c", 0.5, 0.5, 0.5], ["Zn", "2g", 0, 0.5, 0.8716], ["Al", "1d", 0, 0, 0.5]], "relaxed_in": "r²SCAN", "starting_structure": "a calculated one from the Alexandria database"}, "ground_state": {"method": "r²SCAN", "program": "our DFT code", "energy_above_hull_meV_per_atom": 31, "magnetic_order": "none"}, "run_times": {"this_property": ["Our DFT code, r²SCAN single point with Bader charges (10 atoms, 432 k-points): 36 s on 4 vCPUs (AMD EPYC)."]}}